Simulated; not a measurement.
{"formula": "Sr3In2Sn4", "space_group": "C2/m", "property": "electric field gradients and quadrupole couplings", "method": {"name": "r²SCAN", "program": "dft", "known_error": "In our tests on 74 crystals, 83 quadrupole couplings of various elements lay typically 10% from the measured ones, and within 25% four times in five, though small ones can be far off."}, "notes": ["The gradients are for atoms at rest. Vzz is the tensor's principal value of largest size. A coupling is the size of eQVzz/h, for the isotope's tabulated quadrupole moment Q (Stone, IAEA, INDC(NDS)-0833, 2021). A site's number counts its element's sites in the structure's order.", "Spin–orbit coupling is left out, which can move the gradients at and beside In and Sn. In our tests it moved some heavy elements' by next to nothing, and Bi's in Bi₂Se₃ by over half."], "caution": "Some of these results are doubtful; see the notes after them.", "values": {"sites": {"Sr1": {"Vzz_1e21_V_per_m2": -3.46, "asymmetry": 0.68, "isotope": "87Sr", "quadrupole_coupling_size_MHz": 25.5, "highest_NQR_line_MHz": 4.09}, "Sr2": {"Vzz_1e21_V_per_m2": -0.97, "asymmetry": 0.89, "isotope": "87Sr", "quadrupole_coupling_size_MHz": 7.15, "highest_NQR_line_MHz": 1.11}, "In": {"Vzz_1e21_V_per_m2": 5.97, "asymmetry": 0.31, "Vzz_axis": "along a", "isotope": "115In", "quadrupole_coupling_size_MHz": 111, "highest_NQR_line_MHz": 18.4}, "Sn1": {"Vzz_1e21_V_per_m2": 9.43, "asymmetry": 0.69}, "Sn2": {"Vzz_1e21_V_per_m2": 5.8, "asymmetry": 0.67}}}, "structure": {"cell": {"a": 17.736, "b": 4.63, "c": 7.726, "beta": 111.22}, "sites": [["Sr", "2a", 0, 0, 0], ["Sr", "4i", 0.1415, 0, 0.5895], ["In", "4i", 0.3338, 0, 0.0399], ["Sn", "4i", 0.2044, 0, 0.2096], ["Sn", "4i", 0.4993, 0, 0.6803]], "relaxed_in": "r²SCAN", "starting_structure": "a calculated one from the Alexandria database"}, "ground_state": {"method": "r²SCAN", "program": "dft", "energy_above_hull_meV_per_atom": 62, "magnetic_order": "none"}, "notes_on_the_results": {"notes": ["By Löwdin's projections, In's p orbital along the axis of Vzz holds 0.61 electrons, and the two across it 0.69 each on average. These counts move charge from anions to cations, so they compare only between sites with like neighbours, and to about 0.03 electron. In our tests an imbalance of under 0.2 electron followed the gradient poorly.", "At Sr1, Sr2, Sn1 and Sn2, a coarser mesh of k-points may change the gradient by up to a quarter, or by 0.04 × 10²¹ V/m² where it is small.", "Where the asymmetry is near 1, Vzz's sign and axis say little.", "The remaining notes are on the crystal's structure and ground state.", "Another structure of this formula, one from Alexandria in space group C2/m too but with its atoms arranged differently, lies 26 meV per atom below the crystal."]}, "run_times": {"this_property": ["r²SCAN single point with electric field gradients, 2 runs (9 atoms): 23 s (648 k-points) and 54 s (1,536 k-points) on 16 vCPUs (Intel Xeon).", "r²SCAN single point (9 atoms, 405 k-points): 12 s on 16 vCPUs (AMD EPYC).", "Together these used 24 vCPU-minutes."]}}